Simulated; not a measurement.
{"formula": "RbCuInCl6", "space_group": "C2", "property": "magnetic ground state among collinear orders", "method": {"name": "r²SCAN+rVV10", "program": "dft", "known_error": "On insulators without a U in our tests, it told rightly whether a magnet has a net moment or is an antiferromagnet in 124 of 135, missed measured ordered moments by 0.4 μB on average, and gave an order to 9 of 22 that really have none. Its competing phases and elements may have used any of our builds. Put on one zero, their energies agreed within 0.13 meV per atom in nine of ten, but about one magnetic run in fifty ended in another state."}, "notes": ["The moments are spins alone, and a site's is that within a sphere whose radius is about 0.4 of its atom's shortest bond.", "A label such as Cl1 counts that element's sites, in the structure's order.", "Without a U, the gap in r²SCAN+rVV10 of a compound with moments on an open d shell can be several times too narrow."], "caution": "Some of these results are doubtful; see the notes after them.", "structure": {"cell": {"a": 6.741, "b": 10.624, "c": 7.212, "beta": 95.1}, "sites": [["Rb", "2a", 0, 0, 0], ["Cu", "2b", 0, 0.6942, 0.5], ["In", "2b", 0, 0.3488, 0.5], ["Cl", "4c", 0.1256, 0.5388, 0.697], ["Cl", "4c", 0.1812, 0.2114, 0.7292], ["Cl", "4c", 0.182, 0.844, 0.6726]], "relaxed_in": "r²SCAN+rVV10", "starting_structure": "a calculated one from the Alexandria database"}, "values": {"magnetic_order": "ferromagnetic", "kind_of_order_is_decided_in_this_method": false, "net_moment_μB_per_formula_unit": 1.0, "magnetisation_T": 0.045, "site_moments_μB": {"Cu": 0.59, "Cl1": 0.08, "Cl3": 0.08}, "list_of_orders": [{"order": "spins opposed in half of the Cu–Cu pairs at 6.29 Å and none at 7.21 Å", "energy_meV_per_magnetic_atom": -0.3}, {"order": "spins opposed in half of the Cu–Cu pairs at 6.29 Å and all at 7.21 Å", "energy_meV_per_magnetic_atom": -0.2}, {"order": "spins opposed in none of the Cu–Cu pairs at 6.29 Å and all at 7.21 Å", "energy_meV_per_magnetic_atom": -0.1}, {"order": "parallel spins", "energy_meV_per_magnetic_atom": 0}, {"order": "spins opposed in all of the Cu–Cu pairs at 6.29 Å and all at 7.21 Å", "energy_meV_per_magnetic_atom": 0.1}]}, "ground_state": {"method": "r²SCAN+rVV10", "program": "dft", "energy_above_hull_meV_per_atom": 36}, "notes_on_the_results": {"notes": ["By their coarse meshes of k-points, the list's energies can be several meV off.", "The lowest orders that were compared lie within 1 meV per magnetic atom of each other, so in this method the crystal would order only below about 10 K, if at all, unless other pairs of spins couple more strongly.", "The magnetic order is undecided, since the lowest states are too close to rank with confidence. One of them has opposed spins and no net moment, and the values are for another.", "No state is clearly lower than this one, of those found from seven collinear starts. The list's distances and energies, per Cu, are from rougher runs with fewer k-points, on the structure relaxed from parallel spins. With the full k-points, and relaxed only where that promised a gain, the best other state lies 0.1 meV per Cu lower. That is so slight that parallel spins are shown by convention. The gap depends on the order: in r²SCAN+rVV10 and on the same k-points, another state, with opposed spins and no net moment, has a gap that is 0.06 eV wider. The list leaves out further states, from +0.1 up."]}}